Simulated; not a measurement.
{"step": "CH3C(O)O* → CH2C(O)O* + H*", "face": "Co(0001)", "about": "Part of a network of reactions for the thermal atomic layer deposition of Co on itself. The slab was cut from the crystal at rev-vdW-DF2's lattice (a = 2.478, c = 4.003 Å), and is 6.0 Å thick, with its lowest 50% of atoms held. It's a magnet in rev-vdW-DF2, with up to 1.7 μB on an atom, and the learned potentials that proposed its structures take no spin. In rev-vdW-DF2's tests of this slab with Cl, CO and an adatom, a finer k-mesh than the energies' moved an energy of adsorption by up to 0.02 eV (1.2%), a wider cell (where the site was the same) by 0.01 eV (0.7%), and more held layers by 0.02 eV (0.9%), where the percentages are of those energies' mean size. r²SCAN+rVV10 makes the clean slab a stronger magnet than rev-vdW-DF2 does (1.80 μB an atom against 1.67), and can stand apart on it: counted from CH₄ and H₂, it puts a C atom 0.67 eV higher, against at most 0.13 on the pure metals without spin.", "method": "Plane-wave PAW DFT in our DFT code. rev-vdW-DF2 made the structures and vibrations, from starts that learned potentials proposed, and r²SCAN+rVV10, optB88-vdW and RPBE are single points on those structures. optB88-vdW is close kin to rev-vdW-DF2, so their agreement shows little, and RPBE has no dispersion, so it binds large fragments too weakly. A star marks what is adsorbed. Each fragment is alone in its cell on a clean face, where a film that grows is crowded and rough. Energies are electronic, with no zero-point energy unless they say so. The slab is Co64, with its lowest 32 atoms held, in a cell of 0.85 nm² by 22.5 Å, with a dipole correction. Its k-mesh is 2×2 shifted for structures and 3×3 shifted for energies, which are extrapolated from a Gaussian smearing of 0.2 eV. Each energy had a search for lower electronic states. rev-vdW-DF2's also tested for a magnet, and the other methods have spin only where it found one. Wavenumbers are with the slab held still, so by the reduced mass the stretch of a bond to one of its atoms is too low, by up to about half where that atom is much the lighter. Reactants and products are each at their lowest found, and apart, from runs that aren't among those timed here. Atoms count as bonded within 1.22 times the sum of their covalent radii plus 0.1 Å, and hollows of different stacking aren't told apart.", "search": "The learned potential PET-MAD began 18 scans and 40 guesses with the bonds half made, and refined the lowest, which it also tried at 24 other places. Another learned potential climbed from 32 copies of the lowest tops. DFT tried 3 of the lowest paths, and a lower one may exist. Moves between sites and conformers are taken to be faster than the step. One calculator jumped between all these structures, which is the likely cause of any warning on its trajectory's energy.", "known_errors": ["Against 15 barriers of small molecules on Ru, Rh, Ir and NiAl, derived from measurements (three are those of functionals that match molecular beams, one of them RPBE), the mean absolute error was 0.41 eV (46% of the mean size) in rev-vdW-DF2, 0.50 (55%) in r²SCAN+rVV10, 0.35 (39%) in optB88-vdW and 0.16 (18%) in RPBE. On average rev-vdW-DF2 put the 7 from the gas 0.56 eV (77%) too low, the 5 splittings on the surface 0.29 eV (31%) too low and the 3 recombinations 0.28 eV (22%) too high. In rev-vdW-DF2, 29 differences between them of over 0.2 eV (0.87 on average) were 58% off, and 86% had the right sign. So rev-vdW-DF2 missed our pass mark (0.2 eV and 25%, with differences under 50% off and 85% right in sign). RPBE met it. Trends between faces are barely tested. No measured case had a halogen, a precursor or a large ligand, or was on Mo or a silicide.", "A random 162 steps were searched again on PET-MAD alone, about three times as hard and from another seed. In rev-vdW-DF2 its top was over 0.1 eV lower (about 14% of a typical barrier) in 24, and that much higher in 11. Only 10 of the lower ones were converged saddles that lead to the products, and those were at most 0.5 eV lower.", "As a test of the program alone, VASP made r²SCAN+rVV10 single points on the same structures for 1099 steps of smaller fragments without spin. Its barriers differed from our DFT code's by a mean 0.004 eV (0.6% of their mean size), and by at most 0.03."], "outcome": "The top is a saddle that was converged on DFT's forces, with a negative curvature along its mode. DFT relaxations from its two sides gave the structures before and after it. Those could stop at 0.05 eV/Å, so either may be a shelf and no true minimum.", "reaction_energy_eV": {"rev-vdW-DF2": 0.49, "r²SCAN+rVV10": 0.24, "optB88-vdW": 0.63, "RPBE": 1.09, "range": "0.85 eV, 139% of their mean size (0.39 eV without RPBE)", "signs": "agree"}, "in_rev-vdW-DF2": {"apart": {"CH3C(O)O*": "O to 1 Co (×2)", "CH2C(O)O*": "C to 1 Co (×2); O to 2 Co; O to 1 Co", "H*": "H to 3 Co"}, "along_the_path": {"before": {"eV_against_the_top_on_the_structures_mesh": -1.09, "parting_C1–H2_Å": 1.1, "bonded": "O to 2 Co; O to 1 Co"}, "top": {"eV_against_the_top_on_the_structures_mesh": 0.0, "parting_C1–H2_Å": 1.55, "bonded": "C to 1 Co (×2); H to 1 Co; O to 2 Co; O to 1 Co"}, "after": {"eV_against_the_top_on_the_structures_mesh": -0.47, "parting_C1–H2_Å": 2.57, "bonded": "C to 1 Co (×2); H to 3 Co; O to 1 Co; O to 2 Co"}}, "at_the_top": {"bonds_to_the_slab_Å": {"C1–Co(s)": [2.2], "H2–Co(s)": [1.63], "C5–Co(s)": [2.14], "O6–Co(s)": [1.97, 2.22], "O7–Co(s)": [1.95]}, "own_bonds_Å": {"C1–H3": 1.09, "C1–H4": 1.09, "C1–C5": 1.44, "C5–O6": 1.35, "C5–O7": 1.31}, "bader_charge_e": -1.02, "bader_charges_e": {"C1": -0.1, "H2": -0.11, "H3": 0.07, "H4": 0.07, "C5": 1.21, "O6": -1.07, "O7": -1.08}, "work_function_eV": {"clean": 5.21, "with_it": 4.92}, "d_band_centre_of_the_bonded_atoms_when_clean_eV": -1.39, "moment_of_the_cell_μB": {"clean": 106.89, "with_it": 106.15}, "largest_move_of_a_slab_atom_Å": 0.19, "wavenumbers_cm-1": "759i 85 111 139 269 291 329 461 528 576 622 859 883 998 1022 1193 1295 1405 1437 3024 3116"}}, "run_times": ["a search for a fragment's poses with the learned potential PET-MAD (71 atoms): 745 s on 16 vCPUs (Intel Xeon).", "a search for a step's saddles with the learned potential PET-MAD (71 atoms): 1,570 s on 16 vCPUs (AMD EPYC).", "rev-vdW-DF2 search for a saddle and its ends in our DFT code, with the learned potential PET-MAD choosing the steps, 2 runs (71 atoms): 2,084 to 4,646 s each on 16 vCPUs (AMD EPYC, Intel Xeon).", "rev-vdW-DF2 relaxation of a slab in our DFT code (64 atoms): 82 s on 16 vCPUs (Intel Xeon).", "rev-vdW-DF2 single point on a slab in our DFT code, with a search for lower electronic states, 3 runs (64 to 71 atoms): 138 to 296 s each on 16 vCPUs (AMD EPYC, Intel Xeon).", "r²SCAN+rVV10 single point on a slab in our DFT code, with a search for lower electronic states, 2 runs (64 to 71 atoms): 241 to 897 s each on 16 vCPUs (AMD EPYC, Intel Xeon).", "optB88-vdW single point on a slab in our DFT code, with a search for lower electronic states, 2 runs (64 to 71 atoms): 277 to 321 s each on 16 vCPUs (AMD EPYC, Intel Xeon).", "RPBE single point on a slab in our DFT code, with a search for lower electronic states, 2 runs (64 to 71 atoms): 124 to 273 s each on 16 vCPUs (AMD EPYC, Intel Xeon).", "searches for saddles and their ends with a learned potential, and not DFT (71 atoms): 27 s on one shared H100.", "rev-vdW-DF2 relaxation of a held top in our DFT code, with the learned potential PET-MAD choosing the steps (71 atoms): 159 s on 16 vCPUs (Intel Xeon).", "rev-vdW-DF2 force constants of an adsorbate by finite differences in our DFT code, 2 runs (71 atoms): 813 to 1,058 s each on 16 vCPUs (AMD EPYC, Intel Xeon)."]}